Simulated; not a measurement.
{"formula": "HfCuZn2", "space_group": "F-43m", "property": "relaxed structure and formation energy", "method": {"name": "r²SCAN", "program": "dft", "known_error": "On alloys and other crystals with few anions or none in our tests, it missed measured formation enthalpies by 0.05 eV per atom and volumes by 1.5% on average. Its competing phases and elements may have used any of our builds. Put on one zero, their energies agreed within 0.13 meV per atom in nine of ten, but about one magnetic run in fifty ended in another state."}, "notes": ["A learned potential took the relaxation's first steps, and DFT finished it. No distortion of lower symmetry was looked for, except any that an order of spins or orbitals brings, so the crystal may be unstable against one.", "The values with spin–orbit coupling rest on a further run, with no atom moved. All the others leave it out.", "The hull is built from a list of measured and predicted phases of these elements, in the same method. Most of those were relaxed by a learned potential and then loosely by DFT, which in a few left the potential's cell as it was.", "In our tests the cohesive energies of 22 transition metals missed by 0.4 eV per atom on average, and a compound carries its elements' errors in proportion.", "The states at the Fermi level are averaged over about 0.1 eV.", "A label such as Zn1 counts that element's sites, in the structure's order.", "The formation energy is relative to hcp Hf, fcc Cu and hcp Zn.", "Our list of phases has no other structure of this formula, so none was compared."], "values": {"formation_energy_eV_per_atom": -0.177, "energy_above_hull_meV_per_atom": 69, "cohesive_energy_eV_per_atom": 3.48, "band_gap_eV": 0.0, "states_at_fermi_level_per_eV_per_atom": 0.3, "unenhanced_sommerfeld_coefficient_mJ_per_K2_per_mol_of_atoms": 0.72, "density_g_per_cm3": 10.38, "volume_Å3_per_atom": 14.91, "magnetic_order": "none", "formation_energy_with_spin_orbit_eV_per_atom": -0.175, "band_gap_with_spin_orbit_eV": 0.0, "states_at_fermi_level_with_spin_orbit_per_eV_per_atom": 0.31, "dimensions_of_bonding": 3, "is_polar": false, "nearest_neighbours_Å": {"Cu–Zn": 2.69, "Hf–Cu": 2.69, "Hf–Zn": 2.69}, "neighbours": {"Hf": "4 Cu at 2.69 Å and 10 Zn (4 at 2.69 and 6 at 3.10 Å)", "Cu": "10 Zn (4 at 2.69 and 6 at 3.10 Å) and 4 Hf at 2.69 Å", "Zn1": "4 Cu at 2.69 Å, 4 Zn at 2.69 Å and 6 Hf at 3.10 Å", "Zn2": "4 Hf at 2.69 Å, 4 Zn at 2.69 Å and 6 Cu at 3.10 Å"}, "lowest_mixture_of_other_formulas": [{"formula": "Hf6Cu7Zn16", "space_group": "Fm-3m", "share_of_atoms": 0.659, "formation_energy_eV_per_atom": -0.238, "structure_is_from": "the Materials Project"}, {"formula": "HfCuZn", "space_group": "P-62m", "share_of_atoms": 0.273, "formation_energy_eV_per_atom": -0.256, "structure_is_from": "Alexandria"}, {"formula": "HfZn2", "space_group": "Fd-3m", "share_of_atoms": 0.068, "formation_energy_eV_per_atom": -0.288, "structure_is_from": "the Materials Project"}], "energy_above_that_mixture_meV_per_atom": 69}, "structure": {"cell": {"a": 6.201}, "sites": [["Hf", "4a", 0, 0, 0], ["Cu", "4c", 0.25, 0.25, 0.25], ["Zn", "4b", 0.5, 0.5, 0.5], ["Zn", "4d", 0.75, 0.75, 0.75]], "relaxed_in": "r²SCAN", "before_relaxation": {"source": "a calculated one from the Open Quantum Materials Database", "space_group": "F-43m", "cell": {"a": 6.248}, "sites": [["Hf", "4a", 0, 0, 0], ["Cu", "4c", 0.25, 0.25, 0.25], ["Zn", "4b", 0.5, 0.5, 0.5], ["Zn", "4d", 0.75, 0.75, 0.75]]}}, "notes_on_the_results": {"notes": ["No lower state came from starting with parallel spins."]}, "run_times": {"relaxation_and_ground_state": ["The learned potential PET-MAD, first guess at the structure, which DFT may not use (4 atoms): 9 s on 4 vCPUs (AMD EPYC).", "r²SCAN single point, 4 runs (4 atoms): from 6 s (8×8×8 k-mesh, light settings) to 10 s (8×8×8 k-mesh, spin-polarised, light settings) on 4 vCPUs (Intel Xeon), summing to 33 s.", "r²SCAN relaxation, 2 runs (4 atoms, 4 steps): 8 s (9×9×9 k-mesh) and 37 s (15×15×15 k-mesh) on 4 vCPUs (Intel Xeon).", "r²SCAN single point with band energies (4 atoms, 9×9×9 k-mesh, bands at 132 k-points): 13 s on 4 vCPUs (Intel Xeon).", "r²SCAN single point with density of states (4 atoms, 13×13×13 k-mesh): 13 s on 4 vCPUs (Intel Xeon).", "r²SCAN+SOC single point with density of states (4 atoms, 13×13×13 k-mesh): 5 s on 16 vCPUs (AMD EPYC).", "Together these used 8.9 vCPU-minutes."]}}